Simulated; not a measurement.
{"formula": "NbIr", "space_group": "P4/mmm", "property": "relaxed structure and ground state", "method": {"name": "r²SCAN+D4", "program": "dft", "in_general": "The crystal is relaxed with density functional theory in a plane-wave PAW code, using r²SCAN+D4, with spin. That is r²SCAN, a meta-GGA functional, with the D4 correction for dispersion forces. DFT starts from a learned potential's guess (PET-MAD or PET-OMat) where that lies near the starting structure, and from the starting structure too where the guess goes far. A few collinear magnetic orders are tried wherever a moment survives, and the relaxation keeps the starting symmetry unless such an order lowers it. All this is at 0 K, for perfectly ordered crystals, without zero-point energy, spin–orbit coupling or a Hubbard U. D4 adds an attraction between pairs of atoms, whose strength goes by their elements, their numbers of neighbours and their estimated charges, and a term for triples. For many elements the pairs' strength can change abruptly with the number of neighbours, which put steps of up to 40 meV per atom in the energies of their measured crystals as we scaled the cells. Such steps turned up with Be, Na, Mg, K, Ca, Cr, Mn, Fe, Co, Ni, Rb, Sr, Tc, Ru, Pd, In, Sn, Cs, Ba, Eu, Re, Os, Tl and Pb, though seldom with some of them. Smaller ones, of up to about 7 meV per atom, also turned up with some of the other elements, most often Mo and W."}, "values": {"volume_Å3_per_atom": 15.73, "density_g_per_cm3": 15.05, "formation_energy_eV_per_atom": -0.592, "band_gap_eV": 0.0, "magnetic_order": "none"}, "structure": {"cell": {"a": 2.855, "c": 3.858}, "sites": [["Nb", "1a", 0, 0, 0], ["Ir", "1d", 0.5, 0.5, 0.5]], "relaxed_in": "r²SCAN+D4", "starting_structure": "a measured one from the Crystallography Open Database", "before_relaxation": {"space_group": "P4/mmm", "cell": {"a": 2.848, "c": 3.863}, "sites": [["Nb", "1a", 0, 0, 0], ["Ir", "1d", 0.5, 0.5, 0.5]]}}, "measured": ["Measured at an unlisted temperature: a = 2.848 Å and c = 3.863 Å (Giessen and Grant, Acta Crystallographica, 1964; COD 2310164). The relaxed volume is 0.4% larger."], "notes_on_the_results": {"notes": ["Relaxed NbIr: space group P4/mmm, 2 atoms in the primitive cell, 15.73 Å³ per atom, 15.05 g/cm³", "Neighbours: Nb has 8 Ir at 2.79 Å and 4 Nb at 2.86 Å [cuboctahedron]. Ir has 8 Nb at 2.79 Å and 4 Ir at 2.86 Å [cuboctahedron].", "Formation energy: −0.592 eV per atom, from bcc Nb (space group Im-3m) and fcc Ir (space group Fm-3m).", "Magnetism: no moments. No lower state came from starting with parallel or opposed spins. The first, coarse run had moments, which died in the relaxation.", "Band gap (r²SCAN+D4): none, so it is a metal. The density of states at the Fermi level, averaged over about 0.1 eV, is 0.75 per eV per atom."]}, "run_times": {"this_calculation": ["r²SCAN+D4 single point, 10 runs: from 3 s (2 atoms, 256 k-points, spin-polarised) to 14 s (4 atoms, 864 k-points, spin-polarised, light settings) on 4 vCPUs (Intel Xeon), summing to 81 s.", "r²SCAN+D4 relaxation, 3 runs (2 atoms): from 13 s (2,592 k-points, spin-polarised, 6 steps) to 15 s (6,760 k-points, 5 steps) on 4 vCPUs (Intel Xeon), summing to 41 s.", "r²SCAN+D4 single point with band energies (2 atoms, 1,372 k-points, bands at 531 k-points): 6 s on 4 vCPUs (Intel Xeon).", "Together these used 8.5 vCPU-minutes."]}}